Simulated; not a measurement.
{"formula": "Li10N3Br", "space_group": "P-6m2", "property": "orbital make-up of the electronic states", "method": {"name": "r²SCAN, with Löwdin's projections of the states", "program": "our DFT code", "known_error": "In our tests on 61 crystals, our DFT code and VASP agreed within 0.05 eV on a centre and 1 point on a share nine times in ten, but another choice of orbitals often changes a share by 10 to 60% of itself, and typically moves a centre by 0.1 eV, or by 0.3 for an early metal's d and 0.7 for a metal's p."}, "notes": ["Our DFT code projects the states on free atoms' orbitals, made orthogonal by Löwdin's method, and our own script averages over energy, so counts and shares are approximate.", "A shell's centre is the mean energy of the middle 80% of its filled states, over all its element's atoms, and its marks are the means around their 10% and 90% points. Its count includes its share of the bonds, so a formally empty shell has one too.", "What a shell has below the lowest energy that is counted, as in the 2s bands of N, O and F, is left out, so its count can be short.", "Energies are from the valence-band top, and states are counted down to −12 eV. A shell may have gaps between its marks, so its centre is a mean and needn't be a level. Weight in a distant band can pull a mark far out, and the centre too.", "The shares of the highest filled and the lowest empty state are means over any states that are degenerate with them. Those within 0.3 eV can differ, since a flatter band nearby can outweigh that state.", "These states are calculated without spin–orbit coupling, which would split Br 4p.", "The remaining notes are on the crystal's structure and ground state.", "The gap in r²SCAN is typically 20 to 30% too narrow, by our tests."], "caution": "Some of these results are doubtful; see the notes after them.", "values": {"filled_shells": {"N 2p": {"electrons_per_atom": 4.9, "centre_eV": -0.76, "lower_mark_eV": -1.4, "upper_mark_eV": -0.3}, "Br 4p": {"electrons_per_atom": 5.6, "centre_eV": -4.09, "lower_mark_eV": -4.7, "upper_mark_eV": -3.1}}, "shares_within_0.3_eV_of_the_valence_band_top_percent": {"N 2p": 91, "Br 4p": 1, "the rest": 8}, "shares_within_0.3_eV_of_the_conduction_band_bottom_percent": {"N 2p": 5, "the rest": 95}, "shares_of_the_highest_filled_state_percent": {"N 2p": 91, "Br 4p": 1, "the rest": 8}, "shares_of_the_lowest_empty_state_percent": {"N 2p": 1, "the rest": 99}}, "structure": {"cell": {"a": 7.363, "c": 3.846}, "sites": [["Li", "1a", 0, 0, 0], ["Li", "3j", 0.1653, 0.8347, 0], ["Li", "3j", 0.5547, 0.4453, 0], ["Li", "3k", 0.8415, 0.1585, 0.5], ["N", "3j", 0.8419, 0.1581, 0], ["Br", "1d", "1/3", "2/3", 0.5]], "relaxed_in": "r²SCAN", "starting_structure": "a calculated one from the Materials Project"}, "ground_state": {"method": "r²SCAN", "program": "our DFT code", "energy_above_hull_meV_per_atom": 0, "magnetic_order": "none"}, "notes_on_the_results": {"notes": ["The rest of the states lies in shells that aren't named, such as most elements' outer s, or in no orbital, as between the atoms. At the conduction-band bottom it is so large that the named shells are a poor description. Most metals' empty p shells aren't projected on, so their neighbours' counts and shares take in part of that weight."]}, "run_times": {"this_property": ["Our DFT code, r²SCAN single point with density of states (14 atoms, 112 k-points, 1,215-point k-mesh for the density of states): 10 s on 16 vCPUs (AMD EPYC)."]}}